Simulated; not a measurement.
{"formula": "Zn0.25Mn0.75Se", "space_group": "F-43m", "property": "random alloy", "of": {"alloy": "Zn1-xMnxSe", "x": 0.75}, "method": {"name": "r²SCAN on a special quasirandom cell of 64 atoms, at 0 K and without the entropy of mixing; the gap is HSE06's without spin–orbit coupling, from that cell's highest filled level to its lowest empty one", "program": "The DFT code, and icet 4.0 for the arrangement", "known_error": "In our tests on eight chalcogenides of divalent manganese, HSE06 missed the measured gap by 0.3 eV on average, and was about 1 eV too narrow in the one oxide."}, "notes": ["The gap is that of one small arrangement, whose outermost levels may lie on a few atoms, so it can differ in a larger cell.", "The cell's spins were started in the antiferromagnetic order that was found for MnSe. No other start was tried, so a lower state may exist, and a real alloy's spins may be disordered. The mixing energy is taken from each end member's own lowest state, which for ZnSe has no moments.", "Without a U, r²SCAN's gap in a compound with moments on an open d shell can be several times too narrow, or missing.", "r²SCAN can choose the wrong magnetic order for an end member, or give one to a crystal that really has none.", "The distances are means over each shared site's 4 nearest atoms."], "structure": {"cell": {"a": 5.8}, "sites": [[{"Zn": 0.25, "Mn": 0.75}, "4a", 0, 0, 0], ["Se", "4c", 0.25, 0.25, 0.25]], "relaxed_in": "r²SCAN", "starting_structure": "one between the relaxed ZnSe and MnSe, both begun in the structure of ZnSe, which is a measured one from the Crystallography Open Database"}, "values": {"band_gap_eV": 2.99, "mixing_energy_meV_per_atom": 7.7, "interaction_parameter_eV_per_shared_site": 0.082, "formation_energy_eV_per_atom": -0.91, "net_spin_moment_μB_per_atom": 0.0, "mean_sizes_of_spin_moments_in_atomic_spheres_μB": {"Mn": 4.25}, "density_g_per_cm3": 4.65, "volume_Å3_per_atom": 24.39, "volume_above_vegards_law_percent": 0.2, "mean_nearest_neighbour_distances_Å": {"Zn–Se": 2.47, "Mn–Se": 2.53}}, "ground_state": {"method": "r²SCAN", "program": "dft", "energy_above_hull_meV_per_atom": 8}, "notes_on_the_results": {"notes": ["The search for the arrangement kept half of the Mn atoms on the sites of each direction of spin, as a random alloy has them on average.", "The structure is the supercell's average, in ZnSe's symmetry, and the atoms lie up to 0.09 Å from its sites. A learned potential took the relaxation's first steps, and DFT finished it.", "The formation energy is relative to antiferromagnetic δ-Mn (lower in r²SCAN than its usual form), hcp Zn and trigonal Se.", "The MnSe on the hull lies 40 meV per atom below its usual form, which is in space group Fm-3m (COD 1541251)."]}, "run_times": {"this_property": ["r²SCAN single point, 2 runs (2 atoms): 5 s (6×6×6 k-mesh, spin-polarised) and 5 s (9×9×9 k-mesh) on 4 vCPUs (Intel Xeon).", "r²SCAN single point (64 atoms, 36 k-points, spin-polarised): 7.8 min on 16 vCPUs (Intel Xeon).", "r²SCAN relaxation (2 atoms, 6×6×6 k-mesh, 4 steps): 4 s on 4 vCPUs (Intel Xeon).", "r²SCAN relaxation (64 atoms, 8 k-points, spin-polarised, 4 steps): 5.9 min on 16 vCPUs (Intel Xeon).", "r²SCAN single point with band energies, 2 runs (2 atoms, 6×6×6 k-mesh): 4 s (bands at 51 k-points) and 4 s (bands at 2 k-points) on 4 vCPUs (Intel Xeon).", "r²SCAN single point with band energies, 2 runs (64 atoms, 36 k-points, spin-polarised): 16 min (bands at 16 k-points) and 21 min (bands at 61 k-points) on 16 vCPUs (Intel Xeon).", "The learned potential PET-OMat, first guess at the structure, which DFT may not use (2 atoms): 12 s on 4 vCPUs (AMD EPYC).", "r²SCAN single point, 12 runs (spin-polarised): from 5 s (2 atoms, 6×6×6 k-mesh) to 17 s (8 atoms, 256 k-points) on 4 vCPUs (AMD EPYC), summing to 92 s.", "r²SCAN relaxation, 3 runs (spin-polarised): from 7 s (2 atoms, 7×7×7 k-mesh, 5 steps) to 15 s (8 atoms, 75 k-points, 4 steps) on 4 vCPUs (AMD EPYC), summing to 32 s.", "r²SCAN single point with band energies (8 atoms, 256 k-points, bands at 50 k-points, spin-polarised): 11 s on 16 vCPUs (AMD EPYC).", "r²SCAN single point with band energies (8 atoms, 256 k-points, bands at 20 k-points, spin-polarised): 18 s on 4 vCPUs (AMD EPYC).", "The learned potential PET-OMat, relaxations of the shaken end members, with the choice of their supercell (64 atoms): 28 s on 4 vCPUs (AMD EPYC).", "icet and the learned potential PET-OMat, search for a special quasirandom structure, and its relaxation to start DFT from, 2 runs (64 atoms): 33 to 61 s each on 4 vCPUs (AMD EPYC).", "HSE06 single point with band energies (64 atoms, 2 k-points, bands at 1 k-point, spin-polarised): 1.9 min on 32 vCPUs (Intel Xeon).", "Together these used 15 vCPU-hours.", "Its runs, timed or not, include those on its pure end members."]}}